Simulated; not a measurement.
{"formula": "K2Co(SeO3)2", "space_group": "C2/m", "property": "infrared spectrum", "method": {"name": "r²SCAN+U (U = 2.3 eV on Co), from the harmonic vibrations at Γ and the Born charges, with those charges from Berry phases, and with the electronic permittivity in HSE06", "program": "dft", "known_error": "In our tests of r²SCAN on 200 measured infrared and Raman lines of 41 crystals, half of the frequencies were within 1.6% and nine in ten within 7%, soft ones worst, but no intensity was compared with a measurement; none of those tests was on a magnet."}, "notes": ["In our tests HSE06's electronic permittivity was 5% below the measured one in MnO, and 7 to 25% below PBEsol+U's in four oxides.", "By symmetry, the optical modes are 9Ag + 6Bg, seen in Raman spectra alone; and 6Au + 9Bu, seen in infrared spectra alone.", "Only a few kinds of bond are examined in naming a mode's motion, so it may also stretch others.", "The magnetic order has less symmetry than the atoms, and the modes are averaged over its domains, so any splitting that it causes is left out.", "The lines are at their harmonic, transverse frequencies. Stability away from Γ wasn't calculated. Intensities are areas, averaged over directions and for a mole of the formula as it's written. A relative one has the largest as 100, and is null where symmetry forbids the line. Brackets give the direction of the field that is absorbed. Only the main shares of the kinetic energy are given.", "The remaining notes are on the crystal's structure and ground state.", "In our tests on oxides, the gap in r²SCAN with a U missed measured ones by 0.5 eV on average, and was about as often too wide as too narrow.", "r²SCAN+U can choose the wrong magnetic order, or give one to a crystal that really has none."], "caution": "Some of these results are doubtful; see the notes after them.", "values": {"infrared_active_lines": 15, "strongest_line_cm-1": 718, "its_intensity_km_per_mol": 1379, "total_intensity_km_per_mol": 4570, "highest_polar_longitudinal_frequency_cm-1": 825, "lines": [{"frequency_cm-1": 70, "symmetry": "Bg", "relative_intensity": null, "raman_active": true, "kinetic_energy": "O 100%", "motion": "turns SeO₃ groups"}, {"frequency_cm-1": 92, "symmetry": "Bu (⊥ b)", "relative_intensity": 6, "raman_active": false, "kinetic_energy": "K 79%"}, {"frequency_cm-1": 93, "symmetry": "Au (∥ b)", "relative_intensity": 6, "raman_active": false, "kinetic_energy": "K 79%"}, {"frequency_cm-1": 111, "symmetry": "Bg", "relative_intensity": null, "raman_active": true, "kinetic_energy": "Se 65%, O 35%", "motion": "shifts SeO₃ groups"}, {"frequency_cm-1": 113, "symmetry": "Ag", "relative_intensity": null, "raman_active": true, "kinetic_energy": "Se 67%, O 31%", "motion": "shifts SeO₃ groups"}, {"frequency_cm-1": 121, "symmetry": "Au (∥ b)", "relative_intensity": 0, "raman_active": false, "kinetic_energy": "O 100%", "motion": "turns SeO₃ groups"}, {"frequency_cm-1": 129, "symmetry": "Ag", "relative_intensity": null, "raman_active": true, "kinetic_energy": "K 56%, Se 34%"}, {"frequency_cm-1": 131, "symmetry": "Ag", "relative_intensity": null, "raman_active": true, "kinetic_energy": "K 96%"}, {"frequency_cm-1": 131, "symmetry": "Bg", "relative_intensity": null, "raman_active": true, "kinetic_energy": "K 99%"}, {"frequency_cm-1": 163, "symmetry": "Bg", "relative_intensity": null, "raman_active": true, "kinetic_energy": "O 93%", "motion": "turns SeO₃ groups"}, {"frequency_cm-1": 177, "symmetry": "Ag", "relative_intensity": null, "raman_active": true, "kinetic_energy": "K 41%, Se 36%, O 22%"}, {"frequency_cm-1": 181, "symmetry": "Bu (⊥ b)", "relative_intensity": 11, "raman_active": false, "kinetic_energy": "K 79%"}, {"frequency_cm-1": 190, "symmetry": "Bu (⊥ b)", "relative_intensity": 8, "raman_active": false, "kinetic_energy": "Co 65%, Se 20%"}, {"frequency_cm-1": 191, "symmetry": "Ag", "relative_intensity": null, "raman_active": true, "kinetic_energy": "O 88%", "motion": "turns SeO₃ groups"}, {"frequency_cm-1": 204, "symmetry": "Au (∥ b)", "relative_intensity": 5, "raman_active": false, "kinetic_energy": "Co 56%, Se 22%, O 21%"}, {"frequency_cm-1": 208, "symmetry": "Bu (⊥ b)", "relative_intensity": 5, "raman_active": false, "kinetic_energy": "Co 71%, Se 23%"}, {"frequency_cm-1": 223, "symmetry": "Bu (⊥ b)", "relative_intensity": 25, "raman_active": false, "kinetic_energy": "O 79%", "motion": "turns SeO₃ groups"}, {"frequency_cm-1": 243, "symmetry": "Au (∥ b)", "relative_intensity": 34, "raman_active": false, "kinetic_energy": "O 76%, Co 20%", "motion": "turns SeO₃ groups"}, {"frequency_cm-1": 350, "symmetry": "Ag", "relative_intensity": null, "raman_active": true, "kinetic_energy": "O 91%", "motion": "bends SeO₃ groups"}, {"frequency_cm-1": 350, "symmetry": "Bg", "relative_intensity": null, "raman_active": true, "kinetic_energy": "O 91%", "motion": "bends SeO₃ groups"}, {"frequency_cm-1": 372, "symmetry": "Bu (⊥ b)", "relative_intensity": 1, "raman_active": false, "kinetic_energy": "O 92%", "motion": "bends SeO₃ groups"}, {"frequency_cm-1": 378, "symmetry": "Au (∥ b)", "relative_intensity": 0, "raman_active": false, "kinetic_energy": "O 92%", "motion": "bends SeO₃ groups"}, {"frequency_cm-1": 483, "symmetry": "Bu (⊥ b)", "relative_intensity": 23, "raman_active": false, "kinetic_energy": "O 75%, Se 17%", "motion": "bends SeO₃ groups"}, {"frequency_cm-1": 505, "symmetry": "Ag", "relative_intensity": null, "raman_active": true, "kinetic_energy": "O 87%", "motion": "bends SeO₃ groups"}, {"frequency_cm-1": 705, "symmetry": "Bg", "relative_intensity": null, "raman_active": true, "kinetic_energy": "O 80%, Se 20%", "motion": "stretches Se–O antisymmetrically"}, {"frequency_cm-1": 718, "symmetry": "Au (∥ b)", "relative_intensity": 100, "raman_active": false, "kinetic_energy": "O 80%, Se 20%", "motion": "stretches Se–O antisymmetrically"}, {"frequency_cm-1": 721, "symmetry": "Ag", "relative_intensity": null, "raman_active": true, "kinetic_energy": "O 80%, Se 20%", "motion": "stretches Se–O antisymmetrically"}, {"frequency_cm-1": 728, "symmetry": "Bu (⊥ b)", "relative_intensity": 99, "raman_active": false, "kinetic_energy": "O 80%, Se 20%", "motion": "stretches Se–O antisymmetrically"}, {"frequency_cm-1": 810, "symmetry": "Bu (⊥ b)", "relative_intensity": 9, "raman_active": false, "kinetic_energy": "O 90%", "motion": "stretches Se–O symmetrically"}, {"frequency_cm-1": 815, "symmetry": "Ag", "relative_intensity": null, "raman_active": true, "kinetic_energy": "O 90%", "motion": "stretches Se–O symmetrically"}]}, "structure": {"cell": {"a": 9.587, "b": 5.515, "c": 6.942, "beta": 117.13}, "sites": [["K", "4i", 0.1939, 0, 0.5824], ["Co", "2a", 0, 0, 0], ["Se", "4i", 0.3696, 0, 0.107], ["O", "4i", 0.2496, 0, 0.2266], ["O", "8j", 0.0104, 0.2579, 0.7785]], "relaxed_in": "r²SCAN+U (U = 2.3 eV on Co)", "starting_structure": "a calculated one from the Materials Project"}, "ground_state": {"method": "r²SCAN+U", "program": "dft", "energy_above_hull_meV_per_atom": 0, "magnetic_order": "antiferromagnetic"}, "notes_on_the_results": {"notes": ["The second strongest line, at 728 cm⁻¹, is 99% as strong as the strongest, so a small error could make them change places.", "The Born charges, as means over directions and each element's atoms, are 1.27 for K, 2.34 for Co, 2.41 for Se and −1.62 for O. A line's dipole needn't follow from the mean Born charges, since their principal values run from 1.50 to 2.80 for Co, from 1.10 to 3.06 for Se and from −2.70 to −1.05 for O.", "The remaining notes are on the crystal's structure and ground state.", "The crystal's structure is within 0.1 Å of space group R-3m."]}, "run_times": {"this_property": ["r²SCAN+U finite-difference Γ-point phonons with their ground state (22 atoms, 32 k-points, spin-polarised): 2.1 h on 16 vCPUs (Intel Xeon).", "r²SCAN+U single point with Berry-phase polarisation, 34 runs (22 atoms, 48 k-points, spin-polarised): 10 to 72 s each on 16 vCPUs, summing to 26 min.", "HSE06 single point (22 atoms, 8 k-points, spin-polarised): 17 min on 16 vCPUs (Intel Xeon).", "HSE06 DFPT permittivity and Born charges with their ground state (22 atoms, 8 k-points, further k-points of its own for the field's response, spin-polarised): 9.7 min on 16 vCPUs (Intel Xeon).", "Together these used 48 vCPU-hours."]}}